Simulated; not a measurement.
{"formula": "TlAgCu2Br4", "space_group": "I222", "property": "orbital make-up of the electronic states", "method": {"name": "r²SCAN+rVV10, with Löwdin's projections of the states", "program": "our DFT code", "known_error": "In our tests on 61 crystals, our DFT code and VASP agreed within 0.05 eV on a centre and 1 point on a share nine times in ten, but another choice of orbitals often changes a share by 10 to 60% of itself, and typically moves a centre by 0.1 eV, or by 0.3 for an early metal's d and 0.7 for a metal's p."}, "notes": ["Our DFT code projects the states on free atoms' orbitals, made orthogonal by Löwdin's method, and our own script averages over energy, so counts and shares are approximate.", "A shell's centre is the mean energy of the middle 80% of its filled states, over all its element's atoms, and its marks are the means around their 10% and 90% points. Its count includes its share of the bonds, so a formally empty shell has one too.", "Energies are from the valence-band top, and states are counted down to −12 eV, or −17 for Tl 6s, Tl 6p and Br 4p. A shell may have gaps between its marks, so its centre is a mean and needn't be a level. Weight in a distant band can pull a mark far out, and the centre too.", "The shares of the highest filled and the lowest empty state are means over any states that are degenerate with them. Those within 0.3 eV can differ, since a flatter band nearby can outweigh that state.", "These states are calculated without spin–orbit coupling, which would split Br 4p and Tl 6p.", "The remaining notes are on the crystal's structure and ground state.", "r²SCAN binds monovalent Cu in halides too weakly against divalent Cu and the metal, by 0.3 to 0.5 eV for each Cu atom in our tests against measurement. So it makes the real CuCl, CuBr and CuI unstable, and halides with less Cu too stable.", "r²SCAN+rVV10 puts Cu's and Ag's filled d levels too high, so such a compound's gap is typically 1 to 2 eV too narrow, and can close.", "With spin–orbit coupling a gap in r²SCAN+rVV10 is usually too narrow, so it needn't be nearer the real one than the gap without."], "caution": "Some of these results are doubtful; see the notes after them.", "values": {"filled_shells": {"Tl 6s": {"electrons_per_atom": 2.0, "centre_eV": -4.59, "lower_mark_eV": -6.1, "upper_mark_eV": -1.8}, "Tl 6p": {"electrons_per_atom": 0.9, "centre_eV": null, "lower_mark_eV": null, "upper_mark_eV": -1.6}, "Ag 4d": {"electrons_per_atom": 9.9, "centre_eV": -3.09, "lower_mark_eV": -4.4, "upper_mark_eV": -1.8}, "Cu 3d": {"electrons_per_atom": 9.8, "centre_eV": -1.4, "lower_mark_eV": -3.0, "upper_mark_eV": -0.8}, "Br 4p": {"electrons_per_atom": 5.5, "centre_eV": -3.53, "lower_mark_eV": -5.2, "upper_mark_eV": -1.3}}, "shares_within_0.3_eV_of_the_valence_band_top_percent": {"Cu 3d": 64, "Br 4p": 25, "Ag 4d": 1, "the rest": 9}, "shares_within_0.3_eV_of_the_conduction_band_bottom_percent": {"Br 4p": 20, "Cu 3d": 11, "Tl 6p": 3, "Tl 6s": 2, "the rest": 65}, "shares_of_the_highest_filled_state_percent": {"Cu 3d": 64, "Br 4p": 27, "the rest": 9}, "shares_of_the_lowest_empty_state_percent": {"Br 4p": 18, "Cu 3d": 11, "Tl 6s": 2, "the rest": 69}}, "structure": {"cell": {"a": 7.019, "b": 7.849, "c": 7.921}, "sites": [["Tl", "2a", 0, 0, 0], ["Ag", "2c", 0, 0, 0.5], ["Cu", "4j", 0, 0.5, 0.1603], ["Br", "8k", 0.248, 0.3155, 0.8147]], "relaxed_in": "r²SCAN+rVV10", "starting_structure": "a calculated one from the Alexandria database"}, "ground_state": {"method": "r²SCAN+rVV10", "program": "our DFT code", "energy_above_hull_meV_per_atom": 57, "magnetic_order": "none"}, "notes_on_the_results": {"notes": ["Part of Tl 6p lies far down, among the s bands, which pull its lower mark down to −15.7 eV, and can pull its centre too, which comes out at −5.62 eV, so neither is given as a value.", "The rest of the states lies in shells that aren't named, such as most elements' outer s, or in no orbital, as between the atoms. At the conduction-band bottom it is so large that the named shells are a poor description. Most metals' empty p shells aren't projected on, so their neighbours' counts and shares take in part of that weight."]}, "run_times": {"this_property": ["Our DFT code, r²SCAN+rVV10 single point with density of states (8 atoms, 5×5×5 k-mesh, 11×11×11 k-mesh for the density of states): 37 s on 16 vCPUs (Intel Xeon)."]}}